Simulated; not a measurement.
{"formula": "SrCrNiAs2", "space_group": "I-4m2", "property": "optical response and colour of a metal", "method": {"name": "r²SCAN", "program": "dft", "known_error": "In our tests on 21 metals, its reflectance near 633 nm missed the measured one by 4 percentage points in the median, but by 19 to 28 in copper, TiN and AuAl₂, and in an earlier test by 38 in VN."}, "notes": ["The spectrum is that of independent particles, without local fields or spin–orbit coupling. The free electrons' damping isn't calculated, but taken as 0.1 eV. The transitions between bands are smeared by 0.1 eV, and their lifetimes, which would smooth peaks and dips, are left out.", "A reflectance is a flat surface's at normal incidence, and the colour is that of its mirror reflection in daylight. They and ε are means over polarisations. The film is free-standing and has that mean ε, and the sunlight is AM1.5G. The sphere is far smaller than the wavelength, and a value for a range is a mean over photon energy.", "These are the figures of the magnetic order that is given, and can change much with that order. The plasma energy and colour can be far off if the moments are false.", "The lowest plasmon is taken as the first energy at which ε₁ rises through zero with an ε₂ under 2, or under 5 if that zero is sharp. The strongest peak of energy loss can lie far higher. Over 8 eV ε₁ often grazes zero, so the plasmon can be many eV wide, and another zero could have counted. Its energy hasn't been tested against measurement.", "The remaining notes are on the crystal's structure and ground state.", "r²SCAN can give a metal moments that are too large, or that the real one lacks, and can choose the wrong order."], "values": {"unscreened_plasma_energy_of_free_electrons_eV": 2.7, "least_unscreened_plasma_energy_over_polarisations_eV": 2.58, "polarisation_of_plasmon_and_onset": "along c", "lowest_plasmon_eV": 15.65, "interband_onset_eV": null, "reflectance_percent": {"450 nm": 37, "550 nm": 40, "633 nm": 38, "650 nm": 38}, "permittivity_at_633_nm": {"ε1": 6.8, "ε2": 11}, "interband_ε2": {"0.5 eV": 20, "0.75 eV": 10, "1 eV": 11, "1.25 eV": 12, "1.5 eV": 11, "2 eV": 11, "3 eV": 9.6, "5 eV": 7.2}, "colour_CIELAB": {"L*": 69, "a*": -2, "b*": 2, "C*": 3}, "sunlight_absorbed_by_an_opaque_piece_percent": 60, "daylight_through_a_10_nm_film_percent": 36, "width_of_hyperbolic_range_eV": 0.0, "absorption_of_a_small_sphere_in_water_um2_per_um3": {"400 to 700 nm": 15, "700 to 1350 nm": 7.1}, "mean_interband_ε2_from_800_to_2500_nm": 12}, "structure": {"cell": {"a": 3.943, "c": 12.622}, "sites": [["Sr", "2a", 0, 0, 0], ["Cr", "2c", 0, 0.5, 0.25], ["Ni", "2d", 0, 0.5, 0.75], ["As", "4e", 0, 0, 0.3609]], "relaxed_in": "r²SCAN", "starting_structure": "a calculated one from the Alexandria database"}, "ground_state": {"method": "r²SCAN", "program": "dft", "energy_above_hull_meV_per_atom": 0, "magnetic_order": "ferrimagnetic"}, "notes_on_the_results": {"notes": ["The free electrons' plasma energy is 2.70 eV (2.6 across c and 2.9 along c). The plasmon is given for light polarised along c, where the crystal conducts best. That polarisation's ε₁ first rises through zero at 0.97 eV, but with an ε₂ of 7.9 that is too damped to count as a plasmon. The lowest zero that is sharp, or has little loss, is the plasmon at 15.65 eV.", "Up to 8 eV, the mean ε₂ of the transitions between bands has a local peak of 23 at 0.4 eV. For light polarised along c, the ε₂ of the transitions between bands is already over 1 at 0.3 eV, the lowest energy that is looked at, so no onset is given. A clear window, in which it stays under 1 just above the plasmon, is looked for only where the plasmon lies under 5 eV.", "At 633 nm, by axis, ε is 6.6 + 13i across c and 7.2 + 7.3i along c. Depending on the polarisation, it reflects 42% across c and 31% along c, a contrast of 10 points by the unrounded values.", "The absorption of a small sphere of it in water has no strong, clear peak between 0.5 and 5 eV, but rises to 55 μm² per μm³ by 5 eV. The sphere's plasmon needs ε₁ near −3.5 and a small ε₂.", "From 5.97 eV to 7.00 eV, ε₁ is negative for one polarisation and positive for another, and that is the widest of several such stretches. But to count as hyperbolic it has to be larger in size than ε₂ in both, and no such range is 0.05 eV wide. Within that stretch it comes nearest at 6.56 eV, where ε is 1.1 + 5.4i across c and −1.4 + 5.0i along c."]}, "run_times": {"this_property": ["r²SCAN single point with independent-particle optics (5 atoms, 1,024 k-points, 512-point k-mesh for the optics, 82 bands, k·p interpolation between the k-points, spin-polarised): 2.3 min on 4 vCPUs (AMD EPYC)."]}}